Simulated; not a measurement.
{"formula": "Cr2CAs", "space_group": "P6_3/mmc", "property": "orbital make-up of the electronic states", "method": {"name": "r²SCAN, with Löwdin's projections of the states", "program": "our DFT code", "known_error": "In our tests on 61 crystals, our DFT code and VASP agreed within 0.05 eV on a centre and 1 point on a share nine times in ten, but another choice of orbitals often changes a share by 10 to 60% of itself, and typically moves a centre by 0.1 eV, or by 0.3 for an early metal's d and 0.7 for a metal's p."}, "notes": ["Our DFT code projects the states on free atoms' orbitals, made orthogonal by Löwdin's method, and our own script averages over energy, so counts and shares are approximate.", "A shell's centre is the mean energy of the middle 80% of its filled states, over all its element's atoms, and its marks are the means around their 10% and 90% points. Its count includes its share of the bonds, so a formally empty shell has one too.", "Energies are from the Fermi level, and states are counted down to −17 eV. A shell may have gaps between its marks, so its centre is a mean and needn't be a level. Weight in a distant band can pull a mark far out, and the centre too.", "Densities of states are of both spins, and are converged to about 5%, except beside narrow peaks and in dips. Those at the Fermi level are averaged over about 0.1 eV, so beside a steep edge they take in its tail.", "The rest of the states lies in shells that aren't named, such as most elements' outer s, or in no orbital, as between the atoms. Most metals' empty p shells aren't projected on, so their neighbours' counts and shares take in part of that weight.", "The remaining notes are on the crystal's structure and ground state.", "r²SCAN puts the magnetic metals Cr, Fe and Co too low in energy beside many of their compounds, so one that has been made can seem unstable, most of all where that element is among its competing phases.", "r²SCAN can give a metal moments that are too large, or that the real one lacks, and can choose the wrong order."], "values": {"filled_shells": {"Cr 3d": {"electrons_per_atom": 5.0, "centre_eV": -2.54, "lower_mark_eV": -6.4, "upper_mark_eV": -0.5}, "C 2p": {"electrons_per_atom": 3.4, "centre_eV": -4.13, "lower_mark_eV": -6.0, "upper_mark_eV": -1.7}, "As 4s": {"electrons_per_atom": 1.6, "centre_eV": -11.52, "lower_mark_eV": -13.4, "upper_mark_eV": -7.5}, "As 4p": {"electrons_per_atom": 3.6, "centre_eV": -3.74, "lower_mark_eV": -6.8, "upper_mark_eV": -0.9}}, "states_at_the_fermi_level_per_eV_per_atom": 0.41, "mean_states_per_eV_per_atom_in_ranges_from_the_fermi_level": {"−1.5 to 0 eV": 0.73, "−0.3 to 0 eV": 0.56, "0 to 0.3 eV": 0.37, "0 to 1.5 eV": 0.38}, "shares_at_the_fermi_level_percent": {"Cr 3d": 65, "As 4p": 23, "C 2p": 8, "As 4s": 2, "the rest": 3}, "states_at_the_fermi_level_per_eV_per_atom_of_its_element": {"Cr 3d": 0.54, "C 2p": 0.13, "As 4s": 0.026, "As 4p": 0.38}}, "structure": {"cell": {"a": 3.138, "c": 11.201}, "sites": [["Cr", "4f", "1/3", "2/3", 0.589], ["C", "2a", 0, 0, 0], ["As", "2c", "1/3", "2/3", 0.25]], "relaxed_in": "r²SCAN", "starting_structure": "a calculated one from the Open Quantum Materials Database"}, "ground_state": {"method": "r²SCAN", "program": "our DFT code", "energy_above_hull_meV_per_atom": 71, "magnetic_order": "antiferromagnetic"}, "notes_on_the_results": {"notes": ["Within 1.5 eV of the Fermi level the density of states, per eV and atom and averaged over about 0.1 eV, is highest (1.10) at −0.70 eV. It stays above half of that from −2.23 to −0.18 eV, which reaches beyond those 1.5 eV. Within 1.5 eV of the Fermi level it is lowest (0.20) at +0.50 eV."]}, "run_times": {"this_property": ["Our DFT code, r²SCAN single point with density of states (8 atoms, 676 k-points, 3,456-point k-mesh for the density of states, spin-polarised): 55 s on 16 vCPUs (Intel Xeon)."]}}